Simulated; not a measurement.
{"formula": "Ti10Si3As3", "space_group": "P-62m", "property": "relaxed structure and formation energy", "method": {"name": "r²SCAN", "program": "dft", "known_error": "On alloys and other crystals with few anions or none in our tests, it missed measured formation enthalpies by 0.05 eV per atom and volumes by 1.5% on average. Its competing phases and elements may have used any of our builds. Put on one zero, their energies agreed within 0.13 meV per atom in nine of ten, but about one magnetic run in fifty ended in another state."}, "notes": ["A learned potential took the relaxation's first steps, and DFT finished it. No distortion of lower symmetry was looked for, except any that an order of spins or orbitals brings, so the crystal may be unstable against one.", "The hull is built from a list of measured and predicted phases of these elements, in the same method. Most of those were relaxed by a learned potential and then loosely by DFT, which in a few left the potential's cell as it was.", "In our tests the cohesive energies of 22 transition metals missed by 0.4 eV per atom on average, and a compound carries its elements' errors in proportion.", "The states at the Fermi level are averaged over about 0.1 eV.", "A label such as Ti1 counts that element's sites, in the structure's order.", "The formation energy is relative to ω-Ti (lower in r²SCAN than its usual form), diamond Si and black As (not its usual form).", "Our list of phases has no other structure of this formula, so none was compared."], "values": {"formation_energy_eV_per_atom": -0.892, "energy_above_hull_meV_per_atom": 15, "cohesive_energy_eV_per_atom": 5.23, "band_gap_eV": 0.0, "states_at_fermi_level_per_eV_per_atom": 0.67, "unenhanced_sommerfeld_coefficient_mJ_per_K2_per_mol_of_atoms": 1.58, "density_g_per_cm3": 5.26, "volume_Å3_per_atom": 15.53, "magnetic_order": "none", "dimensions_of_bonding": 3, "is_polar": false, "nearest_neighbours_Å": {"Ti–Ti": 2.53, "Ti–Si": 2.54, "Ti–As": 2.56}, "neighbours": {"Ti1": "3 Si (2 at 2.54 and 1 at 2.69 Å), 2 As at 2.76 Å and 10 Ti (4 at 3.10, 4 at 3.19 and 2 at 3.29 Å)", "Ti2": "3 As (2 at 2.56 and 1 at 2.68 Å), 2 Si at 2.76 Å and 10 Ti (4 at 3.13, 4 at 3.19 and 2 at 3.26 Å)", "Ti3": "8 Ti (2 at 2.53 to 2.60 and 6 at 3.10 to 3.13 Å), 3 Si at 2.64 Å and 3 As at 2.65 Å", "Si": "9 Ti at 2.54 to 2.76 Å", "As": "9 Ti at 2.56 to 2.76 Å"}, "lowest_mixture_of_other_formulas": [{"formula": "Ti5SiAs2", "space_group": "I4/mcm", "share_of_atoms": 0.75, "formation_energy_eV_per_atom": -0.942, "structure_is_from": "our own calculations"}, {"formula": "Ti5Si3", "space_group": "P6_3/mcm", "share_of_atoms": 0.25, "formation_energy_eV_per_atom": -0.802, "structure_is_from": "the Materials Project"}], "energy_above_that_mixture_meV_per_atom": 15}, "structure": {"cell": {"a": 7.476, "c": 5.133}, "sites": [["Ti", "3f", 0.2544, 0, 0], ["Ti", "3g", 0.7485, 0, 0.5], ["Ti", "4h", "1/3", "2/3", 0.2463], ["Si", "3f", 0.6143, 0, 0], ["As", "3g", 0.39, 0, 0.5]], "relaxed_in": "r²SCAN", "before_relaxation": {"source": "a calculated one from the Alexandria database", "space_group": "P-62m", "cell": {"a": 7.495, "c": 5.153}, "sites": [["Ti", "3f", 0.2539, 0, 0], ["Ti", "3g", 0.7494, 0, 0.5], ["Ti", "4h", "1/3", "2/3", 0.2461], ["Si", "3f", 0.6135, 0, 0], ["As", "3g", 0.3905, 0, 0.5]]}}, "notes_on_the_results": {"notes": ["Through its 2 As, Ti1 shares corners with 16 Ti (Ti–As–Ti 70 to 137°). Through its 3 As, Ti2 shares edges with 4 Ti, and corners with 16 Ti (Ti–As–Ti 74 to 140°). Through its 3 As, Ti3 shares a face with 1 Ti, edges with 3 Ti, and corners with 15 Ti (Ti–As–Ti 70 to 144°). That count leaves out Si.", "The relaxed crystal is itself among the listed phases, one from Alexandria.", "No lower state came from starting with parallel or opposed spins. The first, coarse run had moments, which died in the relaxation."]}, "run_times": {"relaxation_and_ground_state": ["The learned potential PET-MAD, first guess at the structure, which DFT may not use (16 atoms): 11 s on 4 vCPUs (Intel Xeon).", "r²SCAN single point, 9 runs (16 atoms): from 16 s (175 k-points, light settings) to 43 s (490 k-points) on 4 vCPUs (AMD EPYC), summing to 3.8 min.", "r²SCAN single point, 4 runs (spin-polarised, light settings): from 17 s (16 atoms, 175 k-points) to 54 s (32 atoms, 126 k-points) on 16 vCPUs (AMD EPYC), summing to 2.0 min.", "r²SCAN relaxation, 2 runs (16 atoms, 175 k-points, spin-polarised, 5 steps): 23 to 24 s each on 16 vCPUs (AMD EPYC).", "r²SCAN single point with band energies (16 atoms, 216 k-points, bands at 104 k-points): 23 s on 16 vCPUs (AMD EPYC).", "Together these used 67 vCPU-minutes."]}}